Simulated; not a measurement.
{"formula": "NbPd12Cu6", "space_group": "R-3", "property": "plasma frequency and Fermi velocity", "method": {"name": "r²SCAN", "program": "The DFT code and BoltzTraP2 26.3.1", "known_error": "In our tests on 28 metals, its plasma frequencies missed the measured ones by 13% in the median and were mostly too high, most of all in the magnets Fe and FeSn, at 1.7 and 2.6 times the measured."}, "notes": ["BoltzTraP2 interpolated the bands from 3299 irreducible k-points. The sums over the Fermi surface are at 300 K, without spin–orbit coupling. The plasma frequency is Drude's, unscreened. All electrons are taken to have one mean free path λ, which isn't calculated. Correlations that make electrons heavier are left out."], "structure": {"cell": {"a": 11.758, "c": 6.688}, "sites": [["Nb", "3a", 0, 0, 0], ["Pd", "18f", 0.0133, 0.1403, 0.6666], ["Pd", "18f", 0.0669, 0.5614, 0.6708], ["Cu", "18f", 0.0349, 0.2809, 0.3272]], "relaxed_in": "r²SCAN", "starting_structure": "a calculated one from the Alexandria database"}, "values": {"plasma_frequency_eV": 3.21, "rms_fermi_velocity_1e5_m_per_s": 4.0, "resistivity_times_mean_free_path_1e-16_ohm_m2": 20.9, "lowest_plasma_frequency_eV": 2.97, "highest_plasma_frequency_eV": 3.65, "resistivity_times_mean_free_path_along_best_axis_1e-16_ohm_m2": 16.8, "resistivity_times_mean_free_path_along_worst_axis_1e-16_ohm_m2": 23.8}, "ground_state": {"method": "r²SCAN", "program": "dft", "energy_above_hull_meV_per_atom": 34, "magnetic_order": "none"}, "notes_on_the_results": {"notes": ["The plasma frequency is 2.97 eV in the ab plane and 3.65 along c, with a root mean square of 3.21. On their own k-mesh, these sums have 0.35 states per eV and atom at the Fermi level.", "The resistivity times λ is 23.8 × 10⁻¹⁶ Ω m² in the ab plane and 16.8 along c, with a harmonic mean of 20.9."]}, "run_times": {"this_property": ["r²SCAN single point with band energies, 17 runs (19 atoms, 200 k-points): from 22 s (bands at 60 k-points) to 2.0 min (bands at 471 k-points) on 16 vCPUs (Intel Xeon), summing to 25 min.", "BoltzTraP2, band interpolation and Boltzmann transport, 4 runs (19 atoms, 10 bands): from 4 s (60 irreducible k-points) to 11 s (1,170 irreducible k-points) on 4 vCPUs (AMD EPYC), summing to 25 s.", "BoltzTraP2, band interpolation and Boltzmann transport (19 atoms, 10 bands, 3,299 irreducible k-points): 46 s on 32 vCPUs (AMD EPYC).", "Together these used 7.0 vCPU-hours."]}}